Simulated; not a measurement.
{"material": "amorphous Ta₀.₈Nd₀.₂O₂.₃ on GaN", "family": "amorphous insulators on GaN and silicon carbide", "design": {"channel": "GaN", "host": "Ta", "guest": "Nd", "share": 0.2, "nitrogen": 0}, "what": "one periodic stack of amorphous Ta₀.₈Nd₀.₂O₂.₃ and GaN(0001), with two interfaces", "formula": "Ga120Nd6Ta24H18N120O78", "method": "Quenched from the melt with the learned potential PET-MAD, and partly relaxed in r²SCAN (our DFT code) with the channel's inner planes held. The barriers use this stack's line-up, HSE06 edges for the channel, and dielectric-dependent PBE0 edges for the vibrating glass. The channel is two mirrored halves, whose backs are capped with hydrogen and face each other across a gap.", "check_against_measurements": {"summary": "Barriers for holes were compared with 18 photoemission values from three groups, mostly of simple oxides on GaN. A change of insulator within one group's values was 0.63 eV off, against 1.03 eV for predicting no change, but among the metal oxides alone it was hardly better than predicting no change. Barriers for electrons failed the same check (1.6 eV off, no better than no change), and oxynitrides, the interface's own dipole and the other properties are unchecked.", "properties": {"barrier for holes": {"bar": "missed, with an error in a change of 0.63 eV, where 0.5 was allowed and predicting no change gives 1.03", "least_change_taken_as_resolved": "0.65 eV"}}, "failed": {"barrier for electrons": "an error in a change of 1.63 eV, against a bar of 0.50 and 1.60 for predicting no change"}}, "known_limit": "Against 12 measured cases on GaN and SiC, ten of this method's conduction edges were within about 0.8 eV, as often high as low. MgO's was about 3 eV too low, and that of an oxide of Al and Ti 1.5 eV too high. So a change in the barrier for electrons between insulators was no better than predicting none. Where our DFT code holds a lanthanide's 4f shell in the core, it uses pslibrary's PAW files with an added f projector. That projector was set by agreement with VASP, so a repeat in VASP isn't wholly independent.", "caveats": ["The learned potential treated Nd as La. DFT has Nd with its 4f shell in the core, so the edges leave out any 4f levels.", "By our own rule, a cell is partly crystallised if its cations' strongest Bragg peak is over half a perfect crystal's. Glassy ones have 0.15 to 0.4 of it, and some lie between.", "The hybrid's gaps of these glasses can miss those of real films by about 2 eV either way. Silica's is 9.9 eV against a measured 8.9 (Afanas'ev and Stesmans, 2000), and MgO's barriers on GaN are 2.3 eV for holes and 0.1 for electrons, against a measured 1.2 and 2.8 (Supardan and colleagues, 2019)."], "against_photoemission": "This very pair wasn't compared. In the check's Ta₂O₅ on GaN, the insulator's conduction edge over the channel's valence edge is 0.78 eV above one group's measured value, and the barrier for holes is 0.44 eV above one group's measured value. This design may miss by another amount.", "quench_ps": 14.1, "partly_crystallised": false, "strongest_bragg_peak_of_the_cations": 0.291, "barriers_ev": {"electrons": 1.317, "holes": 1.166}, "r2scan_gap_at_one_k_point_ev": 2.327, "largest_force_left_ev_angstrom": 0.094, "structure_from_learned_potential": {"lattice_angstrom": [[9.567, 5.524, 0.0], [-9.567, 5.524, 0.0], [0.0, 0.0, 47.428]], "sites_fractional": [["Ga", 0.9981, 0.4948, 0.5916], ["Ga", 0.169, 0.8342, 0.5848], ["Ga", 0.0038, 0.0016, 0.5891], ["Ga", 0.1665, 0.3304, 0.5925], ["Ga", 0.3359, 0.6646, 0.5923], ["Ga", 0.333, 0.1639, 0.5928], ["Ga", 0.4947, 0.4929, 0.593], ["Ga", 0.6653, 0.8294, 0.5889], ["Ga", 0.5029, 0.996, 0.5933], ["Ga", 0.6653, 0.335, 0.5941], ["Ga", 0.8387, 0.6666, 0.5906], ["Ga", 0.8339, 0.1654, 0.5886], ["N", 0.1659, 0.6639, 0.5792], ["N", 0.3383, 0.9981, 0.578], ["N", 0.1687, 0.1673, 0.5774], ["N", 0.3299, 0.4981, 0.5781], ["N", 0.4993, 0.8304, 0.5771], ["N", 0.5003, 0.329, 0.5782], ["N", 0.6677, 0.6614, 0.579], ["N", 0.8328, 0.9974, 0.5765], ["N", 0.6656, 0.1676, 0.5795], ["N", 0.8335, 0.4973, 0.5785], ["N", 0.0027, 0.834, 0.5763], ["N", 0.001, 0.3321, 0.5772], ["Ga", 0.1669, 0.6645, 0.5366], ["Ga", 0.3361, 0.0021, 0.5365], ["Ga", 0.1678, 0.1679, 0.5368], ["Ga", 0.3329, 0.4994, 0.5373], ["Ga", 0.4994, 0.8332, 0.5366], ["Ga", 0.5004, 0.3329, 0.5375], ["Ga", 0.6659, 0.6649, 0.5371], ["Ga", 0.8331, 0.9997, 0.5359], ["Ga", 0.6658, 0.1673, 0.5375], ["Ga", 0.8326, 0.4984, 0.5372], ["Ga", 0.9992, 0.8334, 0.5354], ["Ga", 0.0011, 0.3333, 0.5365], ["N", 0.0, 0.5, 0.5233], ["N", 0.1667, 0.8333, 0.5233], ["N", 0.0, 0.0, 0.5233], ["N", 0.1667, 0.3333, 0.5233], ["N", 0.3333, 0.6667, 0.5233], ["N", 0.3333, 0.1667, 0.5233], ["N", 0.5, 0.5, 0.5233], ["N", 0.6667, 0.8333, 0.5233], ["N", 0.5, 0.0, 0.5233], ["N", 0.6667, 0.3333, 0.5233], ["N", 0.8333, 0.6667, 0.5233], ["N", 0.8333, 0.1667, 0.5233], ["Ga", 0.0, 0.5, 0.4821], ["Ga", 0.1667, 0.8333, 0.4821], ["Ga", 0.0, 0.0, 0.4821], ["Ga", 0.1667, 0.3333, 0.4821], ["Ga", 0.3333, 0.6667, 0.4821], ["Ga", 0.3333, 0.1667, 0.4821], ["Ga", 0.5, 0.5, 0.4821], ["Ga", 0.6667, 0.8333, 0.4821], ["Ga", 0.5, 0.0, 0.4821], ["Ga", 0.6667, 0.3333, 0.4821], ["Ga", 0.8333, 0.6667, 0.4821], ["Ga", 0.8333, 0.1667, 0.4821], ["N", 0.1667, 0.6667, 0.4686], ["N", 0.3333, 1.0, 0.4686], ["N", 0.1667, 0.1667, 0.4686], ["N", 0.3333, 0.5, 0.4686], ["N", 0.5, 0.8333, 0.4686], ["N", 0.5, 0.3333, 0.4686], ["N", 0.6667, 0.6667, 0.4686], ["N", 0.8333, 1.0, 0.4686], ["N", 0.6667, 0.1667, 0.4686], ["N", 0.8333, 0.5, 0.4686], ["N", 0.0, 0.8333, 0.4686], ["N", 1.0, 0.3333, 0.4686], ["Ga", 0.1667, 0.6667, 0.4273], ["Ga", 0.3333, 1.0, 0.4273], ["Ga", 0.1667, 0.1667, 0.4273], ["Ga", 0.3333, 0.5, 0.4273], ["Ga", 0.5, 0.8333, 0.4273], ["Ga", 0.5, 0.3333, 0.4273], ["Ga", 0.6667, 0.6667, 0.4273], ["Ga", 0.8333, 1.0, 0.4273], ["Ga", 0.6667, 0.1667, 0.4273], ["Ga", 0.8333, 0.5, 0.4273], ["Ga", 0.0, 0.8333, 0.4273], ["Ga", 1.0, 0.3333, 0.4273], ["N", 0.0, 0.5, 0.4138], ["N", 0.1667, 0.8333, 0.4138], ["N", 0.0, 0.0, 0.4138], ["N", 0.1667, 0.3333, 0.4138], ["N", 0.3333, 0.6667, 0.4138], ["N", 0.3333, 0.1667, 0.4138], ["N", 0.5, 0.5, 0.4138], ["N", 0.6667, 0.8333, 0.4138], ["N", 0.5, 0.0, 0.4138], ["N", 0.6667, 0.3333, 0.4138], ["N", 0.8333, 0.6667, 0.4138], ["N", 0.8333, 0.1667, 0.4138], ["Ga", 0.0, 0.5, 0.3725], ["Ga", 0.1667, 0.8333, 0.3725], ["Ga", 0.0, 0.0, 0.3725], ["Ga", 0.1667, 0.3333, 0.3725], ["Ga", 0.3333, 0.6667, 0.3725], ["Ga", 0.3333, 0.1667, 0.3725], ["Ga", 0.5, 0.5, 0.3725], ["Ga", 0.6667, 0.8333, 0.3725], ["Ga", 0.5, 0.0, 0.3725], ["Ga", 0.6667, 0.3333, 0.3725], ["Ga", 0.8333, 0.6667, 0.3725], ["Ga", 0.8333, 0.1667, 0.3725], ["N", 0.1667, 0.6667, 0.359], ["N", 0.3333, 1.0, 0.359], ["N", 0.1667, 0.1667, 0.359], ["N", 0.3333, 0.5, 0.359], ["N", 0.5, 0.8333, 0.359], ["N", 0.5, 0.3333, 0.359], ["N", 0.6667, 0.6667, 0.359], ["N", 0.8333, 1.0, 0.359], ["N", 0.6667, 0.1667, 0.359], ["N", 0.8333, 0.5, 0.359], ["N", 0.0, 0.8333, 0.359], ["N", 1.0, 0.3333, 0.359], ["H", 0.3333, 1.0, 0.3375], ["H", 0.1667, 0.1667, 0.3375], ["H", 0.3333, 0.5, 0.3375], ["H", 0.5, 0.8333, 0.3375], ["H", 0.6667, 0.6667, 0.3375], ["H", 0.6667, 0.1667, 0.3375], ["H", 0.8333, 0.5, 0.3375], ["H", 0.0, 0.8333, 0.3375], ["H", 1.0, 0.3333, 0.3375], ["Ga", 0.0019, 0.5034, 0.002], ["Ga", 0.1638, 0.834, 0.0007], ["Ga", 0.9976, 0.0022, 0.0005], ["Ga", 0.1624, 0.3331, 0.0007], ["Ga", 0.3294, 0.6657, 0.0016], ["Ga", 0.3322, 0.167, 0.9981], ["Ga", 0.4948, 0.4998, 0.9997], ["Ga", 0.6654, 0.832, 0.9993], ["Ga", 0.4983, 0.9991, 0.9992], ["Ga", 0.6659, 0.3335, 0.9997], ["Ga", 0.8325, 0.6674, 0.0002], ["Ga", 0.8332, 0.1687, 0.002], ["N", 0.1646, 0.669, 0.015], ["N", 0.3334, 0.0031, 0.0129], ["N", 0.1662, 0.1665, 0.0132], ["N", 0.3288, 0.4991, 0.0141], ["N", 0.5004, 0.8335, 0.0132], ["N", 0.4991, 0.3334, 0.0124], ["N", 0.6631, 0.664, 0.0131], ["N", 0.8302, 0.9999, 0.0139], ["N", 0.6633, 0.1654, 0.0132], ["N", 0.8316, 0.5009, 0.0135], ["N", 0.9984, 0.836, 0.0136], ["N", 0.9995, 0.3354, 0.0148], ["Ga", 0.1665, 0.6671, 0.0554], ["Ga", 0.3337, 0.001, 0.0542], ["Ga", 0.1671, 0.1665, 0.0545], ["Ga", 0.3328, 0.4998, 0.0549], ["Ga", 0.5008, 0.8338, 0.0544], ["Ga", 0.4997, 0.3331, 0.0541], ["Ga", 0.666, 0.6662, 0.0544], ["Ga", 0.8328, 0.9995, 0.0549], ["Ga", 0.6657, 0.1662, 0.0546], ["Ga", 0.8329, 0.5002, 0.0547], ["Ga", 0.0, 0.8338, 0.0547], ["Ga", 0.0005, 0.3338, 0.0554], ["N", 0.0, 0.5, 0.0683], ["N", 0.1667, 0.8333, 0.0683], ["N", 0.0, 0.0, 0.0683], ["N", 0.1667, 0.3333, 0.0683], ["N", 0.3333, 0.6667, 0.0683], ["N", 0.3333, 0.1667, 0.0683], ["N", 0.5, 0.5, 0.0683], ["N", 0.6667, 0.8333, 0.0683], ["N", 0.5, 0.0, 0.0683], ["N", 0.6667, 0.3333, 0.0683], ["N", 0.8333, 0.6667, 0.0683], ["N", 0.8333, 0.1667, 0.0683], ["Ga", 0.0, 0.5, 0.1095], ["Ga", 0.1667, 0.8333, 0.1095], ["Ga", 0.0, 0.0, 0.1095], ["Ga", 0.1667, 0.3333, 0.1095], ["Ga", 0.3333, 0.6667, 0.1095], ["Ga", 0.3333, 0.1667, 0.1095], ["Ga", 0.5, 0.5, 0.1095], ["Ga", 0.6667, 0.8333, 0.1095], ["Ga", 0.5, 0.0, 0.1095], ["Ga", 0.6667, 0.3333, 0.1095], ["Ga", 0.8333, 0.6667, 0.1095], ["Ga", 0.8333, 0.1667, 0.1095], ["N", 0.1667, 0.6667, 0.123], ["N", 0.3333, 1.0, 0.123], ["N", 0.1667, 0.1667, 0.123], ["N", 0.3333, 0.5, 0.123], ["N", 0.5, 0.8333, 0.123], ["N", 0.5, 0.3333, 0.123], ["N", 0.6667, 0.6667, 0.123], ["N", 0.8333, 1.0, 0.123], ["N", 0.6667, 0.1667, 0.123], ["N", 0.8333, 0.5, 0.123], ["N", 0.0, 0.8333, 0.123], ["N", 1.0, 0.3333, 0.123], ["Ga", 0.1667, 0.6667, 0.1643], ["Ga", 0.3333, 1.0, 0.1643], ["Ga", 0.1667, 0.1667, 0.1643], ["Ga", 0.3333, 0.5, 0.1643], ["Ga", 0.5, 0.8333, 0.1643], ["Ga", 0.5, 0.3333, 0.1643], ["Ga", 0.6667, 0.6667, 0.1643], ["Ga", 0.8333, 1.0, 0.1643], ["Ga", 0.6667, 0.1667, 0.1643], ["Ga", 0.8333, 0.5, 0.1643], ["Ga", 0.0, 0.8333, 0.1643], ["Ga", 1.0, 0.3333, 0.1643], ["N", 0.0, 0.5, 0.1778], ["N", 0.1667, 0.8333, 0.1778], ["N", 0.0, 0.0, 0.1778], ["N", 0.1667, 0.3333, 0.1778], ["N", 0.3333, 0.6667, 0.1778], ["N", 0.3333, 0.1667, 0.1778], ["N", 0.5, 0.5, 0.1778], ["N", 0.6667, 0.8333, 0.1778], ["N", 0.5, 0.0, 0.1778], ["N", 0.6667, 0.3333, 0.1778], ["N", 0.8333, 0.6667, 0.1778], ["N", 0.8333, 0.1667, 0.1778], ["Ga", 0.0, 0.5, 0.219], ["Ga", 0.1667, 0.8333, 0.219], ["Ga", 0.0, 0.0, 0.219], ["Ga", 0.1667, 0.3333, 0.219], ["Ga", 0.3333, 0.6667, 0.219], ["Ga", 0.3333, 0.1667, 0.219], ["Ga", 0.5, 0.5, 0.219], ["Ga", 0.6667, 0.8333, 0.219], ["Ga", 0.5, 0.0, 0.219], ["Ga", 0.6667, 0.3333, 0.219], ["Ga", 0.8333, 0.6667, 0.219], ["Ga", 0.8333, 0.1667, 0.219], ["N", 0.1667, 0.6667, 0.2325], ["N", 0.3333, 1.0, 0.2325], ["N", 0.1667, 0.1667, 0.2325], ["N", 0.3333, 0.5, 0.2325], ["N", 0.5, 0.8333, 0.2325], ["N", 0.5, 0.3333, 0.2325], ["N", 0.6667, 0.6667, 0.2325], ["N", 0.8333, 1.0, 0.2325], ["N", 0.6667, 0.1667, 0.2325], ["N", 0.8333, 0.5, 0.2325], ["N", 0.0, 0.8333, 0.2325], ["N", 1.0, 0.3333, 0.2325], ["H", 0.3333, 1.0, 0.254], ["H", 0.1667, 0.1667, 0.254], ["H", 0.3333, 0.5, 0.254], ["H", 0.5, 0.8333, 0.254], ["H", 0.6667, 0.6667, 0.254], ["H", 0.6667, 0.1667, 0.254], ["H", 0.8333, 0.5, 0.254], ["H", 0.0, 0.8333, 0.254], ["H", 1.0, 0.3333, 0.254], ["O", 0.2323, 0.9963, 0.7933], ["Ta", 0.526, 0.6613, 0.8344], ["Ta", 0.9729, 0.1583, 0.9358], ["O", 0.8911, 0.2517, 0.9142], ["O", 0.9359, 0.3049, 0.7887], ["O", 0.6692, 0.8442, 0.6283], ["O", 0.2383, 0.0944, 0.8765], ["O", 0.6775, 0.8366, 0.8594], ["Ta", 0.6603, 0.4054, 0.7476], ["O", 0.3978, 0.3844, 0.9048], ["O", 0.8256, 0.0182, 0.7842], ["O", 0.8505, 0.6967, 0.9617], ["O", 0.4521, 0.4549, 0.6291], ["O", 0.119, 0.1866, 0.7737], ["Ta", 0.9529, 0.5212, 0.873], ["Ta", 0.3191, 0.3308, 0.9404], ["O", 0.4017, 0.4759, 0.8316], ["Ta", 0.8622, 0.9766, 0.7084], ["O", 0.3917, 0.6953, 0.8521], ["O", 0.8263, 0.2986, 0.6724], ["O", 0.6752, 0.3634, 0.6331], ["Ta", 0.339, 0.7916, 0.8788], ["O", 0.7151, 0.3303, 0.7185], ["O", 0.5974, 0.0165, 0.7619], ["Ta", 0.9057, 0.2983, 0.8297], ["O", 0.5142, 0.9711, 0.6311], ["O", 0.7357, 0.713, 0.9064], ["O", 0.7937, 0.4516, 0.7751], ["O", 0.0687, 0.3689, 0.7426], ["O", 0.179, 0.8344, 0.9623], ["Nd", 0.5879, 0.0656, 0.7115], ["O", 0.0118, 0.8883, 0.915], ["Ta", 0.4935, 0.8204, 0.6541], ["O", 0.0689, 0.7408, 0.7333], ["O", 0.4608, 0.9462, 0.8121], ["O", 0.2365, 0.2819, 0.7121], ["O", 0.9802, 0.4959, 0.8317], ["Nd", 0.252, 0.3052, 0.8672], ["O", 0.8516, 0.1543, 0.6281], ["O", 0.6912, 0.3305, 0.9608], ["O", 0.6816, 0.5747, 0.736], ["O", 0.4031, 0.7605, 0.9122], ["Ta", 0.6874, 0.3607, 0.6724], ["Ta", 0.852, 0.3663, 0.9418], ["O", 0.6922, 0.8264, 0.961], ["Ta", 0.9952, 0.3277, 0.6534], ["O", 0.5305, 0.6804, 0.6738], ["Ta", 0.7952, 0.7587, 0.8691], ["Ta", 0.6354, 0.969, 0.7957], ["O", 0.8422, 0.113, 0.7294], ["O", 0.8625, 0.8466, 0.675], ["O", 0.3021, 0.1275, 0.6294], ["O", 0.973, 0.0096, 0.961], ["Ta", 0.5827, 0.618, 0.7057], ["O", 0.4022, 0.844, 0.6856], ["Ta", 0.8356, 0.9921, 0.6467], ["Nd", 0.3381, 0.2916, 0.6589], ["O", 0.2243, 0.6286, 0.7236], ["Ta", 0.9435, 0.7352, 0.6643], ["O", 0.2103, 0.8437, 0.8515], ["Ta", 0.2703, 0.8781, 0.8125], ["Nd", 0.2458, 0.1022, 0.7489], ["O", 0.3318, 0.1884, 0.9586], ["Ta", 0.8333, 0.8249, 0.9394], ["O", 0.8495, 0.5671, 0.6811], ["O", 0.0009, 0.4634, 0.63], ["O", 0.4775, 0.9758, 0.96], ["O", 0.136, 0.5912, 0.8815], ["O", 0.3557, 0.6864, 0.6307], ["O", 0.13, 0.8012, 0.6751], ["O", 0.9581, 0.1217, 0.6761], ["O", 0.0087, 0.9903, 0.7275], ["O", 0.4784, 0.2725, 0.7558], ["O", 0.4487, 0.4798, 0.9619], ["Ta", 0.323, 0.8255, 0.9437], ["O", 0.7014, 0.8093, 0.7199], ["O", 0.1319, 0.3052, 0.6309], ["O", 0.339, 0.9626, 0.7267], ["O", 0.8181, 0.312, 0.8646], ["O", 0.1909, 0.7151, 0.7929], ["O", 0.5675, 0.7698, 0.801], ["O", 0.8423, 0.9972, 0.9149], ["O", 0.1339, 0.2296, 0.9132], ["Ta", 0.1177, 0.9123, 0.8832], ["O", 0.7336, 0.1112, 0.8254], ["O", 0.5808, 0.4633, 0.6853], ["O", 0.3113, 0.6769, 0.9636], ["O", 0.6898, 0.9643, 0.6764], ["O", 0.9072, 0.6884, 0.6273], ["O", 0.8578, 0.2001, 0.9634], ["O", 0.5269, 0.1942, 0.6798], ["O", 0.9698, 0.9706, 0.6269], ["O", 0.9308, 0.6787, 0.8703], ["O", 0.4146, 0.5469, 0.7249], ["Nd", 0.7214, 0.0611, 0.8798], ["O", 0.9974, 0.4952, 0.9628], ["O", 0.8623, 0.4724, 0.9097], ["Ta", 0.9582, 0.1793, 0.7646], ["Ta", 0.2156, 0.4361, 0.7165], ["O", 0.1402, 0.4313, 0.6807], ["O", 0.0274, 0.2565, 0.846], ["O", 0.4914, 0.9679, 0.8736], ["O", 0.1474, 0.3089, 0.9615], ["Nd", 0.0276, 0.5533, 0.7638], ["Ta", 0.2205, 0.7893, 0.7102], ["O", 0.6779, 0.6208, 0.843], ["O", 0.9678, 0.9163, 0.8593], ["O", 0.2365, 0.8542, 0.9059]]}, "structure_after_r2scan": {"lattice_angstrom": [[9.567, 5.524, 0.0], [-9.567, 5.524, 0.0], [0.0, 0.0, 47.428]], "sites_fractional": [["Ga", 0.0007, 0.4972, 0.5916], ["Ga", 0.1695, 0.8351, 0.5855], ["Ga", 0.0048, 0.0028, 0.5889], ["Ga", 0.1678, 0.3316, 0.5929], ["Ga", 0.3378, 0.6662, 0.5932], ["Ga", 0.3345, 0.1656, 0.5933], ["Ga", 0.4973, 0.4953, 0.5935], ["Ga", 0.6672, 0.8314, 0.59], ["Ga", 0.5045, 0.9978, 0.5941], ["Ga", 0.6667, 0.3372, 0.5945], ["Ga", 0.8409, 0.6681, 0.591], ["Ga", 0.8357, 0.1678, 0.5891], ["N", 0.1687, 0.666, 0.5792], ["N", 0.3395, 0.9994, 0.5786], ["N", 0.1699, 0.1686, 0.5775], ["N", 0.3316, 0.4998, 0.5785], ["N", 0.5013, 0.8321, 0.5777], ["N", 0.5018, 0.3312, 0.5785], ["N", 0.6704, 0.6645, 0.5794], ["N", 0.8336, 0.9993, 0.5768], ["N", 0.6671, 0.1693, 0.5798], ["N", 0.8355, 0.4991, 0.5786], ["N", 0.0038, 0.8355, 0.5763], ["N", 0.0027, 0.3333, 0.5773], ["Ga", 0.1674, 0.665, 0.5368], ["Ga", 0.3363, 0.0023, 0.5369], ["Ga", 0.1681, 0.1683, 0.5369], ["Ga", 0.333, 0.4997, 0.5376], ["Ga", 0.4996, 0.8333, 0.5371], ["Ga", 0.5005, 0.3333, 0.5377], ["Ga", 0.6663, 0.6654, 0.5375], ["Ga", 0.833, 0.9999, 0.5361], ["Ga", 0.6659, 0.1676, 0.5378], ["Ga", 0.8328, 0.4987, 0.5373], ["Ga", 0.9993, 0.8335, 0.5355], ["Ga", 0.0013, 0.3334, 0.5367], ["N", 0.0, 0.5, 0.5233], ["N", 0.1667, 0.8333, 0.5233], ["N", 0.0, 0.0, 0.5233], ["N", 0.1667, 0.3333, 0.5233], ["N", 0.3333, 0.6667, 0.5233], ["N", 0.3333, 0.1667, 0.5233], ["N", 0.5, 0.5, 0.5233], ["N", 0.6667, 0.8333, 0.5233], ["N", 0.5, 0.0, 0.5233], ["N", 0.6667, 0.3333, 0.5233], ["N", 0.8333, 0.6667, 0.5233], ["N", 0.8333, 0.1667, 0.5233], ["Ga", 0.0, 0.5, 0.4821], ["Ga", 0.1667, 0.8333, 0.4821], ["Ga", 0.0, 0.0, 0.4821], ["Ga", 0.1667, 0.3333, 0.4821], ["Ga", 0.3333, 0.6667, 0.4821], ["Ga", 0.3333, 0.1667, 0.4821], ["Ga", 0.5, 0.5, 0.4821], ["Ga", 0.6667, 0.8333, 0.4821], ["Ga", 0.5, 0.0, 0.4821], ["Ga", 0.6667, 0.3333, 0.4821], ["Ga", 0.8333, 0.6667, 0.4821], ["Ga", 0.8333, 0.1667, 0.4821], ["N", 0.1667, 0.6667, 0.4686], ["N", 0.3333, 1.0, 0.4686], ["N", 0.1667, 0.1667, 0.4686], ["N", 0.3333, 0.5, 0.4686], ["N", 0.5, 0.8333, 0.4686], ["N", 0.5, 0.3333, 0.4686], ["N", 0.6667, 0.6667, 0.4686], ["N", 0.8333, 1.0, 0.4686], ["N", 0.6667, 0.1667, 0.4686], ["N", 0.8333, 0.5, 0.4686], ["N", 0.0, 0.8333, 0.4686], ["N", 1.0, 0.3333, 0.4686], ["Ga", 0.1667, 0.6667, 0.4273], ["Ga", 0.3333, 1.0, 0.4273], ["Ga", 0.1667, 0.1667, 0.4273], ["Ga", 0.3333, 0.5, 0.4273], ["Ga", 0.5, 0.8333, 0.4273], ["Ga", 0.5, 0.3333, 0.4273], ["Ga", 0.6667, 0.6667, 0.4273], ["Ga", 0.8333, 1.0, 0.4273], ["Ga", 0.6667, 0.1667, 0.4273], ["Ga", 0.8333, 0.5, 0.4273], ["Ga", 0.0, 0.8333, 0.4273], ["Ga", 1.0, 0.3333, 0.4273], ["N", 0.0, 0.5, 0.4138], ["N", 0.1667, 0.8333, 0.4138], ["N", 0.0, 0.0, 0.4138], ["N", 0.1667, 0.3333, 0.4138], ["N", 0.3333, 0.6667, 0.4138], ["N", 0.3333, 0.1667, 0.4138], ["N", 0.5, 0.5, 0.4138], ["N", 0.6667, 0.8333, 0.4138], ["N", 0.5, 0.0, 0.4138], ["N", 0.6667, 0.3333, 0.4138], ["N", 0.8333, 0.6667, 0.4138], ["N", 0.8333, 0.1667, 0.4138], ["Ga", 0.0, 0.5, 0.3725], ["Ga", 0.1667, 0.8333, 0.3725], ["Ga", 0.0, 0.0, 0.3725], ["Ga", 0.1667, 0.3333, 0.3725], ["Ga", 0.3333, 0.6667, 0.3725], ["Ga", 0.3333, 0.1667, 0.3725], ["Ga", 0.5, 0.5, 0.3725], ["Ga", 0.6667, 0.8333, 0.3725], ["Ga", 0.5, 0.0, 0.3725], ["Ga", 0.6667, 0.3333, 0.3725], ["Ga", 0.8333, 0.6667, 0.3725], ["Ga", 0.8333, 0.1667, 0.3725], ["N", 0.1667, 0.6667, 0.359], ["N", 0.3333, 1.0, 0.359], ["N", 0.1667, 0.1667, 0.359], ["N", 0.3333, 0.5, 0.359], ["N", 0.5, 0.8333, 0.359], ["N", 0.5, 0.3333, 0.359], ["N", 0.6667, 0.6667, 0.359], ["N", 0.8333, 1.0, 0.359], ["N", 0.6667, 0.1667, 0.359], ["N", 0.8333, 0.5, 0.359], ["N", 0.0, 0.8333, 0.359], ["N", 1.0, 0.3333, 0.359], ["H", 0.3333, 1.0, 0.3375], ["H", 0.1667, 0.1667, 0.3375], ["H", 0.3333, 0.5, 0.3375], ["H", 0.5, 0.8333, 0.3375], ["H", 0.6667, 0.6667, 0.3375], ["H", 0.6667, 0.1667, 0.3375], ["H", 0.8333, 0.5, 0.3375], ["H", 0.0, 0.8333, 0.3375], ["H", 1.0, 0.3333, 0.3375], ["Ga", 0.0012, 0.503, 0.0014], ["Ga", 0.1636, 0.8335, 0.0005], ["Ga", 0.9976, 0.0023, 1.0], ["Ga", 0.1624, 0.3331, 0.0005], ["Ga", 0.3292, 0.6656, 0.0018], ["Ga", 0.332, 0.1672, 0.9981], ["Ga", 0.4943, 0.4994, 0.9997], ["Ga", 0.6656, 0.8321, 0.9989], ["Ga", 0.4971, 0.9981, 0.9992], ["Ga", 0.6659, 0.3334, 0.9994], ["Ga", 0.8325, 0.668, 1.0], ["Ga", 0.8331, 0.1688, 0.0016], ["N", 0.1636, 0.6683, 0.015], ["N", 0.3328, 0.0028, 0.0129], ["N", 0.1659, 0.1664, 0.0131], ["N", 0.3286, 0.4988, 0.0141], ["N", 0.5007, 0.8334, 0.0132], ["N", 0.4993, 0.3333, 0.0124], ["N", 0.6631, 0.6642, 0.013], ["N", 0.8305, 0.0003, 0.0136], ["N", 0.6631, 0.1651, 0.013], ["N", 0.8316, 0.5011, 0.0133], ["N", 0.9985, 0.8365, 0.0134], ["N", 0.9994, 0.3356, 0.0147], ["Ga", 0.1661, 0.6669, 0.0553], ["Ga", 0.3335, 0.0009, 0.0541], ["Ga", 0.1669, 0.1664, 0.0543], ["Ga", 0.3326, 0.4997, 0.0549], ["Ga", 0.5008, 0.8339, 0.0544], ["Ga", 0.4998, 0.3331, 0.054], ["Ga", 0.666, 0.6663, 0.0542], ["Ga", 0.8328, 0.9996, 0.0546], ["Ga", 0.6657, 0.1662, 0.0544], ["Ga", 0.8329, 0.5003, 0.0545], ["Ga", 0.0, 0.834, 0.0546], ["Ga", 0.0006, 0.3339, 0.0552], ["N", 0.0, 0.5, 0.0683], ["N", 0.1667, 0.8333, 0.0683], ["N", 0.0, 0.0, 0.0683], ["N", 0.1667, 0.3333, 0.0683], ["N", 0.3333, 0.6667, 0.0683], ["N", 0.3333, 0.1667, 0.0683], ["N", 0.5, 0.5, 0.0683], ["N", 0.6667, 0.8333, 0.0683], ["N", 0.5, 0.0, 0.0683], ["N", 0.6667, 0.3333, 0.0683], ["N", 0.8333, 0.6667, 0.0683], ["N", 0.8333, 0.1667, 0.0683], ["Ga", 0.0, 0.5, 0.1095], ["Ga", 0.1667, 0.8333, 0.1095], ["Ga", 0.0, 0.0, 0.1095], ["Ga", 0.1667, 0.3333, 0.1095], ["Ga", 0.3333, 0.6667, 0.1095], ["Ga", 0.3333, 0.1667, 0.1095], ["Ga", 0.5, 0.5, 0.1095], ["Ga", 0.6667, 0.8333, 0.1095], ["Ga", 0.5, 0.0, 0.1095], ["Ga", 0.6667, 0.3333, 0.1095], ["Ga", 0.8333, 0.6667, 0.1095], ["Ga", 0.8333, 0.1667, 0.1095], ["N", 0.1667, 0.6667, 0.123], ["N", 0.3333, 1.0, 0.123], ["N", 0.1667, 0.1667, 0.123], ["N", 0.3333, 0.5, 0.123], ["N", 0.5, 0.8333, 0.123], ["N", 0.5, 0.3333, 0.123], ["N", 0.6667, 0.6667, 0.123], ["N", 0.8333, 1.0, 0.123], ["N", 0.6667, 0.1667, 0.123], ["N", 0.8333, 0.5, 0.123], ["N", 0.0, 0.8333, 0.123], ["N", 1.0, 0.3333, 0.123], ["Ga", 0.1667, 0.6667, 0.1643], ["Ga", 0.3333, 1.0, 0.1643], ["Ga", 0.1667, 0.1667, 0.1643], ["Ga", 0.3333, 0.5, 0.1643], ["Ga", 0.5, 0.8333, 0.1643], ["Ga", 0.5, 0.3333, 0.1643], ["Ga", 0.6667, 0.6667, 0.1643], ["Ga", 0.8333, 1.0, 0.1643], ["Ga", 0.6667, 0.1667, 0.1643], ["Ga", 0.8333, 0.5, 0.1643], ["Ga", 0.0, 0.8333, 0.1643], ["Ga", 1.0, 0.3333, 0.1643], ["N", 0.0, 0.5, 0.1778], ["N", 0.1667, 0.8333, 0.1778], ["N", 0.0, 0.0, 0.1778], ["N", 0.1667, 0.3333, 0.1778], ["N", 0.3333, 0.6667, 0.1778], ["N", 0.3333, 0.1667, 0.1778], ["N", 0.5, 0.5, 0.1778], ["N", 0.6667, 0.8333, 0.1778], ["N", 0.5, 0.0, 0.1778], ["N", 0.6667, 0.3333, 0.1778], ["N", 0.8333, 0.6667, 0.1778], ["N", 0.8333, 0.1667, 0.1778], ["Ga", 0.0, 0.5, 0.219], ["Ga", 0.1667, 0.8333, 0.219], ["Ga", 0.0, 0.0, 0.219], ["Ga", 0.1667, 0.3333, 0.219], ["Ga", 0.3333, 0.6667, 0.219], ["Ga", 0.3333, 0.1667, 0.219], ["Ga", 0.5, 0.5, 0.219], ["Ga", 0.6667, 0.8333, 0.219], ["Ga", 0.5, 0.0, 0.219], ["Ga", 0.6667, 0.3333, 0.219], ["Ga", 0.8333, 0.6667, 0.219], ["Ga", 0.8333, 0.1667, 0.219], ["N", 0.1667, 0.6667, 0.2325], ["N", 0.3333, 1.0, 0.2325], ["N", 0.1667, 0.1667, 0.2325], ["N", 0.3333, 0.5, 0.2325], ["N", 0.5, 0.8333, 0.2325], ["N", 0.5, 0.3333, 0.2325], ["N", 0.6667, 0.6667, 0.2325], ["N", 0.8333, 1.0, 0.2325], ["N", 0.6667, 0.1667, 0.2325], ["N", 0.8333, 0.5, 0.2325], ["N", 0.0, 0.8333, 0.2325], ["N", 1.0, 0.3333, 0.2325], ["H", 0.3333, 1.0, 0.254], ["H", 0.1667, 0.1667, 0.254], ["H", 0.3333, 0.5, 0.254], ["H", 0.5, 0.8333, 0.254], ["H", 0.6667, 0.6667, 0.254], ["H", 0.6667, 0.1667, 0.254], ["H", 0.8333, 0.5, 0.254], ["H", 0.0, 0.8333, 0.254], ["H", 1.0, 0.3333, 0.254], ["O", 0.2393, 0.9903, 0.7919], ["Ta", 0.5309, 0.6674, 0.8348], ["Ta", 0.9726, 0.1579, 0.9353], ["O", 0.8884, 0.2491, 0.9137], ["O", 0.9479, 0.3011, 0.7875], ["O", 0.6751, 0.8524, 0.6295], ["O", 0.2394, 0.0937, 0.8761], ["O", 0.678, 0.8357, 0.8598], ["Ta", 0.6673, 0.4078, 0.7487], ["O", 0.3997, 0.3836, 0.9052], ["O", 0.8295, 0.0169, 0.7827], ["O", 0.8493, 0.6984, 0.9616], ["O", 0.4663, 0.4721, 0.63], ["O", 0.1342, 0.1918, 0.7788], ["Ta", 0.9551, 0.519, 0.8718], ["Ta", 0.3186, 0.3294, 0.9404], ["O", 0.4047, 0.4809, 0.835], ["Ta", 0.8534, 0.9949, 0.7093], ["O", 0.3974, 0.7097, 0.8505], ["O", 0.8398, 0.3201, 0.6725], ["O", 0.6798, 0.3703, 0.6332], ["Ta", 0.3445, 0.7974, 0.879], ["O", 0.71, 0.33, 0.7182], ["O", 0.5907, 0.0101, 0.7618], ["Ta", 0.9173, 0.2989, 0.8281], ["O", 0.5181, 0.9754, 0.6319], ["O", 0.7341, 0.7097, 0.9063], ["O", 0.8096, 0.4546, 0.7739], ["O", 0.0825, 0.3629, 0.7422], ["O", 0.1734, 0.8279, 0.9622], ["Nd", 0.5803, 0.0688, 0.7127], ["O", 0.0102, 0.8871, 0.9141], ["Ta", 0.496, 0.825, 0.6553], ["O", 0.0687, 0.7361, 0.7353], ["O", 0.4698, 0.9505, 0.8132], ["O", 0.2585, 0.2945, 0.7104], ["O", 0.9831, 0.4949, 0.8305], ["Nd", 0.2555, 0.3033, 0.8674], ["O", 0.8573, 0.1618, 0.6287], ["O", 0.6899, 0.3292, 0.9605], ["O", 0.6817, 0.5745, 0.7374], ["O", 0.3888, 0.7455, 0.9124], ["Ta", 0.6887, 0.366, 0.6726], ["Ta", 0.8494, 0.3655, 0.9409], ["O", 0.6917, 0.8279, 0.9606], ["Ta", 0.0024, 0.3354, 0.6538], ["O", 0.538, 0.6896, 0.6753], ["Ta", 0.7994, 0.7586, 0.869], ["Ta", 0.6401, 0.9688, 0.795], ["O", 0.8181, 0.1179, 0.7293], ["O", 0.8799, 0.8691, 0.6762], ["O", 0.3083, 0.1372, 0.6301], ["O", 0.9728, 0.0096, 0.9605], ["Ta", 0.5889, 0.621, 0.7067], ["O", 0.4057, 0.8498, 0.687], ["Ta", 0.8428, 0.9996, 0.6473], ["Nd", 0.3433, 0.3046, 0.6586], ["O", 0.2257, 0.6292, 0.7243], ["Ta", 0.9462, 0.7462, 0.6645], ["O", 0.2177, 0.8472, 0.8511], ["Ta", 0.2782, 0.8743, 0.812], ["Nd", 0.2583, 0.1162, 0.7518], ["O", 0.3298, 0.1861, 0.9587], ["Ta", 0.8311, 0.8236, 0.9387], ["O", 0.8391, 0.5806, 0.6814], ["O", 0.0121, 0.4705, 0.6296], ["O", 0.4716, 0.9702, 0.9602], ["O", 0.136, 0.5892, 0.8811], ["O", 0.3596, 0.6913, 0.6317], ["O", 0.1276, 0.8001, 0.6771], ["O", 0.9596, 0.1359, 0.6767], ["O", 0.0094, 0.0469, 0.7331], ["O", 0.487, 0.2748, 0.759], ["O", 0.4471, 0.4774, 0.9622], ["Ta", 0.3184, 0.82, 0.9436], ["O", 0.715, 0.8147, 0.7204], ["O", 0.1411, 0.3099, 0.6316], ["O", 0.3336, 0.9701, 0.7272], ["O", 0.8254, 0.3088, 0.8633], ["O", 0.2034, 0.7097, 0.7928], ["O", 0.5717, 0.7703, 0.8006], ["O", 0.8427, 0.9969, 0.9142], ["O", 0.1345, 0.2332, 0.9127], ["Ta", 0.1179, 0.9112, 0.8825], ["O", 0.744, 0.11, 0.8251], ["O", 0.5734, 0.4604, 0.6862], ["O", 0.3079, 0.6729, 0.964], ["O", 0.6948, 0.9723, 0.6781], ["O", 0.9165, 0.6979, 0.6273], ["O", 0.858, 0.1997, 0.9631], ["O", 0.5312, 0.1967, 0.6788], ["O", 0.975, 0.9788, 0.627], ["O", 0.9341, 0.6787, 0.87], ["O", 0.4242, 0.5595, 0.7266], ["Nd", 0.734, 0.0687, 0.878], ["O", 0.9943, 0.4931, 0.9623], ["O", 0.8611, 0.4698, 0.9086], ["Ta", 0.9752, 0.1701, 0.7636], ["Ta", 0.2281, 0.4428, 0.7161], ["O", 0.1496, 0.4387, 0.6805], ["O", 0.0413, 0.2634, 0.8457], ["O", 0.5026, 0.9715, 0.8776], ["O", 0.1469, 0.3078, 0.9614], ["Nd", 0.0421, 0.5463, 0.7643], ["Ta", 0.2191, 0.7912, 0.7119], ["O", 0.6838, 0.6254, 0.8423], ["O", 0.9703, 0.9162, 0.8583], ["O", 0.2372, 0.8563, 0.9057]]}, "definitions": "The barrier for holes is the channel's valence edge less the insulator's, and that for electrons is the insulator's conduction edge less the channel's. By our own rule, the glass's valence edge passes over one filled level for every 20 anions, which in oxides usually puts it 0.2 to 0.7 eV under the highest, and with nitrogen can put it further. Its conduction edge passes over up to as many empty levels that are spread over fewer than ten atoms.", "run_times": ["r²SCAN and HSE06 on the channel's crystal in our DFT code (4 atoms): 11 s on 16 vCPUs (Intel Xeon).", "melt, quench and vibrations of the glass with PET-MAD, 6 runs (99 atoms): 1,035 to 1,217 s each on 4 vCPUs (Intel Xeon).", "r²SCAN relaxation of the glass in our DFT code, 6 runs (99 atoms): 221 to 870 s each on 16 vCPUs (AMD EPYC, Intel Xeon).", "levels of the glass in our DFT code, once with HSE06 and twice with dielectric-dependent PBE0, 6 runs (99 atoms): 238 to 509 s each on 16 vCPUs (AMD EPYC, Intel Xeon).", "melt and quench of the insulator on the channel with PET-MAD, 10 runs (276 atoms): 773 to 1,729 s each on 16 vCPUs (AMD EPYC, Intel Xeon).", "r²SCAN relaxation of the stack in our DFT code, 10 runs (366 atoms): 447 to 1,585 s each on 16 vCPUs (AMD EPYC, Intel Xeon)."]}